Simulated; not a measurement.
{"material": "amorphous Ba₀.₆Ga₀.₄O₁.₂ on 4H-SiC", "family": "amorphous insulators on GaN and silicon carbide", "design": {"channel": "4H-SiC", "host": "Ba", "guest": "Ga", "share": 0.4, "nitrogen": 0}, "what": "one periodic stack of amorphous Ba₀.₆Ga₀.₄O₁.₂ and 4H-SiC(0001), with two interfaces", "formula": "Ba27Ga18C120H24O66Si120", "method": "Quenched from the melt with the learned potential PET-MAD, and partly relaxed in r²SCAN with the channel's inner planes held. The barriers use this stack's line-up, HSE06 edges for the channel, and dielectric-dependent PBE0 edges for the vibrating glass. The channel is two mirrored halves, whose backs are capped with hydrogen and face each other across a gap.", "check_against_measurements": {"summary": "Barriers for holes were compared with 18 photoemission values from three groups, mostly of simple oxides on GaN. A change of insulator within one group's values was 0.63 eV off, against 1.03 eV for predicting no change, but among the metal oxides alone it was hardly better than predicting no change. Barriers for electrons failed the same check (1.6 eV off, no better than no change), and oxynitrides, the interface's own dipole and the other properties are unchecked.", "properties": {"barrier for holes": {"bar": "missed, with an error in a change of 0.63 eV, where 0.5 was allowed and predicting no change gives 1.03", "least_change_taken_as_resolved": "0.65 eV"}}, "failed": {"barrier for electrons": "an error in a change of 1.63 eV, against a bar of 0.50 and 1.60 for predicting no change"}}, "known_limit": "Against 12 measured cases on GaN and SiC, ten of this method's conduction edges were within about 0.8 eV, as often high as low. MgO's was about 3 eV too low, and that of an oxide of Al and Ti 1.5 eV too high. So a change in the barrier for electrons between insulators was no better than predicting none.", "caveats": ["By our own rule, a cell is partly crystallised if its cations' strongest Bragg peak is over half a perfect crystal's. Glassy ones have 0.15 to 0.4 of it, and some lie between.", "The hybrid's gaps of these glasses can miss those of real films by about 2 eV either way. Silica's is 9.9 eV against a measured 8.9 (Afanas'ev and Stesmans, 2000), and MgO's barriers on GaN are 2.3 eV for holes and 0.1 for electrons, against a measured 1.2 and 2.8 (Supardan and colleagues, 2019)."], "quench_ps": 13.8, "partly_crystallised": false, "strongest_bragg_peak_of_the_cations": 0.268, "barriers_ev": {"electrons": 1.412, "holes": 0.325}, "r2scan_gap_at_one_k_point_ev": 0.953, "largest_force_left_ev_angstrom": 0.153, "structure_from_learned_potential": {"lattice_angstrom": [[9.228, 5.328, 0.0], [-9.228, 5.328, 0.0], [0.0, 0.0, 49.982]], "sites_fractional": [["Si", 0.9999, 0.5032, 0.5493], ["Si", 0.1677, 0.8404, 0.5503], ["Si", 0.9986, 0.9995, 0.5481], ["Si", 0.1616, 0.3321, 0.5477], ["Si", 0.3305, 0.664, 0.5499], ["Si", 0.3338, 0.1731, 0.5488], ["Si", 0.4988, 0.5042, 0.5479], ["Si", 0.6645, 0.8351, 0.5394], ["Si", 0.502, 0.0062, 0.5518], ["Si", 0.6688, 0.3387, 0.5478], ["Si", 0.8358, 0.6715, 0.5478], ["Si", 0.8335, 0.1735, 0.5471], ["C", 0.1675, 0.6711, 0.5376], ["C", 0.3354, 0.0048, 0.5373], ["C", 0.1644, 0.1664, 0.5355], ["C", 0.332, 0.5006, 0.5359], ["C", 0.4965, 0.835, 0.5368], ["C", 0.5019, 0.3391, 0.536], ["C", 0.6668, 0.6683, 0.5349], ["C", 0.8331, 0.0038, 0.5355], ["C", 0.6651, 0.1699, 0.5359], ["C", 0.8346, 0.5045, 0.5356], ["C", 0.0009, 0.8356, 0.5356], ["C", 0.9995, 0.3378, 0.535], ["Si", 0.1665, 0.6673, 0.4988], ["Si", 0.3338, 0.001, 0.4989], ["Si", 0.1666, 0.1662, 0.4979], ["Si", 0.3327, 0.4998, 0.498], ["Si", 0.4981, 0.8337, 0.4976], ["Si", 0.5001, 0.3339, 0.498], ["Si", 0.6666, 0.6658, 0.4968], ["Si", 0.8344, 0.0016, 0.4969], ["Si", 0.6657, 0.1675, 0.4981], ["Si", 0.834, 0.5006, 0.4979], ["Si", 0.0011, 0.8337, 0.498], ["Si", 0.9999, 0.3348, 0.4977], ["C", 0.1667, 0.5, 0.4854], ["C", 0.3333, 0.8333, 0.4854], ["C", 0.1667, 1.0, 0.4854], ["C", 0.3333, 0.3333, 0.4854], ["C", 0.5, 0.6667, 0.4854], ["C", 0.5, 0.1667, 0.4854], ["C", 0.6667, 0.5, 0.4854], ["C", 0.8333, 0.8333, 0.4854], ["C", 0.6667, 1.0, 0.4854], ["C", 0.8333, 0.3333, 0.4854], ["C", 0.0, 0.6667, 0.4854], ["C", 0.0, 0.1667, 0.4854], ["Si", 0.1667, 0.5, 0.4475], ["Si", 0.3333, 0.8333, 0.4475], ["Si", 0.1667, 1.0, 0.4475], ["Si", 0.3333, 0.3333, 0.4475], ["Si", 0.5, 0.6667, 0.4475], ["Si", 0.5, 0.1667, 0.4475], ["Si", 0.6667, 0.5, 0.4475], ["Si", 0.8333, 0.8333, 0.4475], ["Si", 0.6667, 1.0, 0.4475], ["Si", 0.8333, 0.3333, 0.4475], ["Si", 0.0, 0.6667, 0.4475], ["Si", 0.0, 0.1667, 0.4475], ["C", 0.1667, 0.6667, 0.4349], ["C", 0.3333, 0.0, 0.4349], ["C", 0.1667, 0.1667, 0.4349], ["C", 0.3333, 0.5, 0.4349], ["C", 0.5, 0.8333, 0.4349], ["C", 0.5, 0.3333, 0.4349], ["C", 0.6667, 0.6667, 0.4349], ["C", 0.8333, 0.0, 0.4349], ["C", 0.6667, 0.1667, 0.4349], ["C", 0.8333, 0.5, 0.4349], ["C", 0.0, 0.8333, 0.4349], ["C", 0.0, 0.3333, 0.4349], ["Si", 0.1667, 0.6667, 0.3971], ["Si", 0.3333, 0.0, 0.3971], ["Si", 0.1667, 0.1667, 0.3971], ["Si", 0.3333, 0.5, 0.3971], ["Si", 0.5, 0.8333, 0.3971], ["Si", 0.5, 0.3333, 0.3971], ["Si", 0.6667, 0.6667, 0.3971], ["Si", 0.8333, 0.0, 0.3971], ["Si", 0.6667, 0.1667, 0.3971], ["Si", 0.8333, 0.5, 0.3971], ["Si", 0.0, 0.8333, 0.3971], ["Si", 0.0, 0.3333, 0.3971], ["C", 1.0, 0.5, 0.3847], ["C", 0.1667, 0.8333, 0.3847], ["C", 0.0, 0.0, 0.3847], ["C", 0.1667, 0.3333, 0.3847], ["C", 0.3333, 0.6667, 0.3847], ["C", 0.3333, 0.1667, 0.3847], ["C", 0.5, 0.5, 0.3847], ["C", 0.6667, 0.8333, 0.3847], ["C", 0.5, 1.0, 0.3847], ["C", 0.6667, 0.3333, 0.3847], ["C", 0.8333, 0.6667, 0.3847], ["C", 0.8333, 0.1667, 0.3847], ["Si", 1.0, 0.5, 0.3468], ["Si", 0.1667, 0.8333, 0.3468], ["Si", 0.0, 0.0, 0.3468], ["Si", 0.1667, 0.3333, 0.3468], ["Si", 0.3333, 0.6667, 0.3468], ["Si", 0.3333, 0.1667, 0.3468], ["Si", 0.5, 0.5, 0.3468], ["Si", 0.6667, 0.8333, 0.3468], ["Si", 0.5, 1.0, 0.3468], ["Si", 0.6667, 0.3333, 0.3468], ["Si", 0.8333, 0.6667, 0.3468], ["Si", 0.8333, 0.1667, 0.3468], ["C", 0.1667, 0.6667, 0.3342], ["C", 0.3333, 0.0, 0.3342], ["C", 0.1667, 0.1667, 0.3342], ["C", 0.3333, 0.5, 0.3342], ["C", 0.5, 0.8333, 0.3342], ["C", 0.5, 0.3333, 0.3342], ["C", 0.6667, 0.6667, 0.3342], ["C", 0.8333, 0.0, 0.3342], ["C", 0.6667, 0.1667, 0.3342], ["C", 0.8333, 0.5, 0.3342], ["C", 0.0, 0.8333, 0.3342], ["C", 0.0, 0.3333, 0.3342], ["H", 0.1667, 0.6667, 0.3128], ["H", 0.3333, 0.0, 0.3128], ["H", 0.1667, 0.1667, 0.3128], ["H", 0.3333, 0.5, 0.3128], ["H", 0.5, 0.8333, 0.3128], ["H", 0.5, 0.3333, 0.3128], ["H", 0.6667, 0.6667, 0.3128], ["H", 0.8333, 0.0, 0.3128], ["H", 0.6667, 0.1667, 0.3128], ["H", 0.8333, 0.5, 0.3128], ["H", 0.0, 0.8333, 0.3128], ["H", 0.0, 0.3333, 0.3128], ["Si", 0.0016, 0.5035, 0.9984], ["Si", 0.1665, 0.8369, 0.9994], ["Si", 0.0019, 0.0055, 0.0001], ["Si", 0.1653, 0.3342, 0.9998], ["Si", 0.3395, 0.6698, 0.9979], ["Si", 0.3317, 0.167, 0.0004], ["Si", 0.4983, 0.4998, 0.01], ["Si", 0.6669, 0.8372, 0.9986], ["Si", 0.4996, 0.0009, 0.9972], ["Si", 0.6676, 0.3364, 0.9997], ["Si", 0.835, 0.6685, 0.0002], ["Si", 0.8332, 0.1726, 0.999], ["C", 0.1695, 0.6694, 0.0108], ["C", 0.3335, 0.0014, 0.0119], ["C", 0.1667, 0.1692, 0.0129], ["C", 0.3314, 0.5008, 0.0129], ["C", 0.5014, 0.8358, 0.0118], ["C", 0.5002, 0.3326, 0.013], ["C", 0.6672, 0.6685, 0.0126], ["C", 0.8342, 0.004, 0.0114], ["C", 0.6653, 0.1686, 0.0119], ["C", 0.8347, 0.5025, 0.0122], ["C", 0.9994, 0.8365, 0.0124], ["C", 0.0011, 0.3374, 0.0121], ["Si", 0.1674, 0.6675, 0.0495], ["Si", 0.3333, 0.9996, 0.0499], ["Si", 0.1659, 0.1664, 0.0506], ["Si", 0.3317, 0.5004, 0.0513], ["Si", 0.5001, 0.8346, 0.0496], ["Si", 0.5002, 0.3318, 0.0515], ["Si", 0.6678, 0.6683, 0.0513], ["Si", 0.8332, 0.0013, 0.0499], ["Si", 0.6665, 0.1666, 0.0498], ["Si", 0.8344, 0.5002, 0.0502], ["Si", 0.0004, 0.834, 0.0504], ["Si", 0.9996, 0.3339, 0.05], ["C", 0.1667, 0.5, 0.0629], ["C", 0.3333, 0.8333, 0.0629], ["C", 0.1667, 1.0, 0.0629], ["C", 0.3333, 0.3333, 0.0629], ["C", 0.5, 0.6667, 0.0629], ["C", 0.5, 0.1667, 0.0629], ["C", 0.6667, 0.5, 0.0629], ["C", 0.8333, 0.8333, 0.0629], ["C", 0.6667, 1.0, 0.0629], ["C", 0.8333, 0.3333, 0.0629], ["C", 0.0, 0.6667, 0.0629], ["C", 0.0, 0.1667, 0.0629], ["Si", 0.1667, 0.5, 0.1008], ["Si", 0.3333, 0.8333, 0.1008], ["Si", 0.1667, 1.0, 0.1008], ["Si", 0.3333, 0.3333, 0.1008], ["Si", 0.5, 0.6667, 0.1008], ["Si", 0.5, 0.1667, 0.1008], ["Si", 0.6667, 0.5, 0.1008], ["Si", 0.8333, 0.8333, 0.1008], ["Si", 0.6667, 1.0, 0.1008], ["Si", 0.8333, 0.3333, 0.1008], ["Si", 0.0, 0.6667, 0.1008], ["Si", 0.0, 0.1667, 0.1008], ["C", 0.1667, 0.6667, 0.1134], ["C", 0.3333, 0.0, 0.1134], ["C", 0.1667, 0.1667, 0.1134], ["C", 0.3333, 0.5, 0.1134], ["C", 0.5, 0.8333, 0.1134], ["C", 0.5, 0.3333, 0.1134], ["C", 0.6667, 0.6667, 0.1134], ["C", 0.8333, 0.0, 0.1134], ["C", 0.6667, 0.1667, 0.1134], ["C", 0.8333, 0.5, 0.1134], ["C", 0.0, 0.8333, 0.1134], ["C", 0.0, 0.3333, 0.1134], ["Si", 0.1667, 0.6667, 0.1511], ["Si", 0.3333, 0.0, 0.1511], ["Si", 0.1667, 0.1667, 0.1511], ["Si", 0.3333, 0.5, 0.1511], ["Si", 0.5, 0.8333, 0.1511], ["Si", 0.5, 0.3333, 0.1511], ["Si", 0.6667, 0.6667, 0.1511], ["Si", 0.8333, 0.0, 0.1511], ["Si", 0.6667, 0.1667, 0.1511], ["Si", 0.8333, 0.5, 0.1511], ["Si", 0.0, 0.8333, 0.1511], ["Si", 0.0, 0.3333, 0.1511], ["C", 1.0, 0.5, 0.1636], ["C", 0.1667, 0.8333, 0.1636], ["C", 0.0, 0.0, 0.1636], ["C", 0.1667, 0.3333, 0.1636], ["C", 0.3333, 0.6667, 0.1636], ["C", 0.3333, 0.1667, 0.1636], ["C", 0.5, 0.5, 0.1636], ["C", 0.6667, 0.8333, 0.1636], ["C", 0.5, 1.0, 0.1636], ["C", 0.6667, 0.3333, 0.1636], ["C", 0.8333, 0.6667, 0.1636], ["C", 0.8333, 0.1667, 0.1636], ["Si", 1.0, 0.5, 0.2015], ["Si", 0.1667, 0.8333, 0.2015], ["Si", 0.0, 0.0, 0.2015], ["Si", 0.1667, 0.3333, 0.2015], ["Si", 0.3333, 0.6667, 0.2015], ["Si", 0.3333, 0.1667, 0.2015], ["Si", 0.5, 0.5, 0.2015], ["Si", 0.6667, 0.8333, 0.2015], ["Si", 0.5, 1.0, 0.2015], ["Si", 0.6667, 0.3333, 0.2015], ["Si", 0.8333, 0.6667, 0.2015], ["Si", 0.8333, 0.1667, 0.2015], ["C", 0.1667, 0.6667, 0.2141], ["C", 0.3333, 0.0, 0.2141], ["C", 0.1667, 0.1667, 0.2141], ["C", 0.3333, 0.5, 0.2141], ["C", 0.5, 0.8333, 0.2141], ["C", 0.5, 0.3333, 0.2141], ["C", 0.6667, 0.6667, 0.2141], ["C", 0.8333, 0.0, 0.2141], ["C", 0.6667, 0.1667, 0.2141], ["C", 0.8333, 0.5, 0.2141], ["C", 0.0, 0.8333, 0.2141], ["C", 0.0, 0.3333, 0.2141], ["H", 0.1667, 0.6667, 0.2355], ["H", 0.3333, 0.0, 0.2355], ["H", 0.1667, 0.1667, 0.2355], ["H", 0.3333, 0.5, 0.2355], ["H", 0.5, 0.8333, 0.2355], ["H", 0.5, 0.3333, 0.2355], ["H", 0.6667, 0.6667, 0.2355], ["H", 0.8333, 0.0, 0.2355], ["H", 0.6667, 0.1667, 0.2355], ["H", 0.8333, 0.5, 0.2355], ["H", 0.0, 0.8333, 0.2355], ["H", 0.0, 0.3333, 0.2355], ["O", 0.3347, 0.1818, 0.968], ["O", 0.4551, 0.8944, 0.9045], ["O", 0.9192, 0.4746, 0.8436], ["Ba", 0.9482, 0.3244, 0.7343], ["Ga", 0.682, 0.5224, 0.5984], ["Ba", 0.5757, 0.9288, 0.6683], ["O", 0.3062, 0.0233, 0.7159], ["O", 0.5175, 0.5358, 0.7268], ["Ba", 0.1464, 0.0816, 0.8736], ["Ba", 0.0875, 0.7797, 0.715], ["Ga", 0.0687, 0.9238, 0.605], ["O", 0.5196, 0.2905, 0.7614], ["O", 0.1236, 0.2782, 0.8512], ["O", 0.769, 0.3072, 0.916], ["O", 0.516, 0.5241, 0.5813], ["O", 0.9105, 0.7813, 0.8608], ["O", 0.2574, 0.2257, 0.9167], ["O", 0.3342, 0.6558, 0.5822], ["O", 0.3245, 0.1453, 0.8197], ["Ba", 0.5042, 0.5313, 0.6739], ["Ba", 0.8524, 0.1951, 0.8529], ["O", 0.9645, 0.478, 0.7847], ["O", 0.1608, 0.0953, 0.6241], ["Ba", 0.7332, 0.5573, 0.7487], ["Ba", 0.1255, 0.2125, 0.8012], ["Ba", 0.221, 0.7372, 0.6294], ["O", 0.6815, 0.3538, 0.5814], ["O", 0.3495, 0.6532, 0.9662], ["O", 0.8042, 0.4355, 0.7154], ["O", 0.8331, 0.1874, 0.9664], ["O", 0.2808, 0.7411, 0.7947], ["Ga", 0.4315, 0.9186, 0.869], ["Ba", 0.4731, 0.7165, 0.7484], ["Ba", 0.229, 0.7167, 0.9312], ["Ba", 0.7211, 0.9264, 0.6045], ["O", 0.9791, 0.9867, 0.5804], ["O", 0.8542, 0.066, 0.809], ["O", 0.6784, 0.0563, 0.7559], ["Ba", 0.4848, 0.1889, 0.625], ["Ga", 0.8481, 0.8247, 0.8921], ["Ba", 0.7318, 0.8001, 0.8245], ["Ga", 0.4777, 0.218, 0.8435], ["O", 0.0194, 0.0141, 0.966], ["O", 0.1611, 0.8514, 0.5829], ["O", 0.9863, 0.1097, 0.7545], ["Ga", 0.4054, 0.5753, 0.607], ["O", 0.4266, 0.0904, 0.8718], ["Ga", 0.2299, 0.2524, 0.6028], ["Ga", 0.8185, 0.4366, 0.8117], ["O", 0.3564, 0.9734, 0.6567], ["O", 0.6729, 0.6789, 0.9045], ["Ba", 0.4919, 0.4327, 0.8008], ["O", 0.8413, 0.7275, 0.6863], ["O", 0.9987, 0.8351, 0.9154], ["O", 0.8658, 0.0026, 0.887], ["O", 0.7734, 0.5801, 0.8054], ["Ga", 0.3836, 0.7484, 0.8255], ["Ga", 0.1622, 0.5637, 0.7755], ["O", 0.991, 0.4995, 0.9654], ["Ba", 0.5585, 0.5749, 0.9462], ["O", 0.5139, 0.0061, 0.5836], ["O", 0.0898, 0.0099, 0.6812], ["O", 0.3082, 0.408, 0.6258], ["Ga", 0.8079, 0.0159, 0.7733], ["Ga", 0.1865, 0.1916, 0.9496], ["Ba", 0.0632, 0.7344, 0.8275], ["O", 0.2497, 0.4532, 0.775], ["O", 0.1769, 0.3941, 0.699], ["O", 0.4523, 0.6249, 0.8264], ["Ga", 0.9874, 0.8344, 0.9509], ["Ga", 0.2296, 0.5853, 0.7009], ["Ga", 0.8263, 0.3448, 0.9501], ["O", 0.1503, 0.8386, 0.9665], ["O", 0.1753, 0.617, 0.7382], ["O", 0.5098, 0.3912, 0.8573], ["Ba", 0.0204, 0.2255, 0.6597], ["O", 0.1719, 0.3327, 0.9673], ["O", 0.8349, 0.1755, 0.5795], ["O", 0.2736, 0.7414, 0.8563], ["O", 0.12, 0.6274, 0.6778], ["O", 0.7333, 0.8169, 0.7693], ["O", 0.4938, 0.7246, 0.63], ["O", 0.9953, 0.7913, 0.6319], ["O", 0.81, 0.28, 0.632], ["Ba", 0.5864, 0.1824, 0.7181], ["O", 0.4946, 0.9989, 0.9652], ["O", 0.3394, 0.1963, 0.581], ["O", 0.9883, 0.494, 0.582], ["O", 0.8295, 0.9481, 0.649], ["Ba", 0.7617, 0.4978, 0.8791], ["O", 0.5348, 0.9304, 0.8375], ["Ga", 0.2898, 0.0662, 0.6801], ["Ba", 0.303, 0.2839, 0.7306], ["Ba", 0.472, 0.1488, 0.9263], ["Ga", 0.9369, 0.8655, 0.6601], ["O", 0.8336, 0.678, 0.9673], ["Ba", 0.4879, 0.0688, 0.7869], ["Ga", 0.8442, 0.3295, 0.5981], ["O", 0.8232, 0.6755, 0.5803], ["O", 0.1524, 0.3269, 0.5798], ["O", 0.6466, 0.2644, 0.8222], ["O", 0.6662, 0.3463, 0.967], ["O", 0.6433, 0.4782, 0.6319], ["O", 0.6723, 0.8249, 0.9668], ["Ba", 0.3393, 0.487, 0.8694], ["Ba", 0.7046, 0.9906, 0.9276], ["O", 0.4223, 0.7227, 0.6974], ["Ba", 0.8415, 0.4938, 0.6673], ["Ba", 0.8437, 0.9443, 0.7155], ["O", 0.7987, 0.1277, 0.6949], ["O", 0.426, 0.2596, 0.6774]]}, "structure_after_r2scan": {"lattice_angstrom": [[9.228, 5.328, 0.0], [-9.228, 5.328, 0.0], [0.0, 0.0, 49.982]], "sites_fractional": [["Si", 0.999, 0.4991, 0.5497], ["Si", 0.1675, 0.8367, 0.5504], ["Si", 0.9977, 0.9952, 0.5483], ["Si", 0.1615, 0.3286, 0.5481], ["Si", 0.33, 0.66, 0.5501], ["Si", 0.3332, 0.1692, 0.5491], ["Si", 0.4984, 0.5002, 0.5482], ["Si", 0.6642, 0.8324, 0.5399], ["Si", 0.5019, 0.0025, 0.5515], ["Si", 0.6686, 0.334, 0.548], ["Si", 0.8345, 0.6671, 0.5482], ["Si", 0.833, 0.1687, 0.5472], ["C", 0.167, 0.6676, 0.5377], ["C", 0.335, 0.0017, 0.5372], ["C", 0.1639, 0.1633, 0.5357], ["C", 0.3317, 0.4971, 0.536], ["C", 0.496, 0.8314, 0.5367], ["C", 0.5017, 0.3354, 0.5362], ["C", 0.6661, 0.6656, 0.5351], ["C", 0.8329, 0.0002, 0.5353], ["C", 0.6654, 0.1666, 0.5357], ["C", 0.8341, 0.5009, 0.5357], ["C", 0.0, 0.8317, 0.5357], ["C", 0.9995, 0.3345, 0.5352], ["Si", 0.1663, 0.6665, 0.4991], ["Si", 0.3338, 0.0007, 0.499], ["Si", 0.1664, 0.1655, 0.4982], ["Si", 0.3325, 0.499, 0.4983], ["Si", 0.4981, 0.8331, 0.4977], ["Si", 0.4999, 0.3333, 0.4983], ["Si", 0.6665, 0.6656, 0.4969], ["Si", 0.8342, 0.0009, 0.497], ["Si", 0.6658, 0.1671, 0.4982], ["Si", 0.8342, 0.5002, 0.4982], ["Si", 0.001, 0.8329, 0.4982], ["Si", 0.9999, 0.3343, 0.498], ["C", 0.1667, 0.5, 0.4854], ["C", 0.3333, 0.8333, 0.4854], ["C", 0.1667, 1.0, 0.4854], ["C", 0.3333, 0.3333, 0.4854], ["C", 0.5, 0.6667, 0.4854], ["C", 0.5, 0.1667, 0.4854], ["C", 0.6667, 0.5, 0.4854], ["C", 0.8333, 0.8333, 0.4854], ["C", 0.6667, 1.0, 0.4854], ["C", 0.8333, 0.3333, 0.4854], ["C", 0.0, 0.6667, 0.4854], ["C", 0.0, 0.1667, 0.4854], ["Si", 0.1667, 0.5, 0.4475], ["Si", 0.3333, 0.8333, 0.4475], ["Si", 0.1667, 1.0, 0.4475], ["Si", 0.3333, 0.3333, 0.4475], ["Si", 0.5, 0.6667, 0.4475], ["Si", 0.5, 0.1667, 0.4475], ["Si", 0.6667, 0.5, 0.4475], ["Si", 0.8333, 0.8333, 0.4475], ["Si", 0.6667, 1.0, 0.4475], ["Si", 0.8333, 0.3333, 0.4475], ["Si", 0.0, 0.6667, 0.4475], ["Si", 0.0, 0.1667, 0.4475], ["C", 0.1667, 0.6667, 0.4349], ["C", 0.3333, 0.0, 0.4349], ["C", 0.1667, 0.1667, 0.4349], ["C", 0.3333, 0.5, 0.4349], ["C", 0.5, 0.8333, 0.4349], ["C", 0.5, 0.3333, 0.4349], ["C", 0.6667, 0.6667, 0.4349], ["C", 0.8333, 0.0, 0.4349], ["C", 0.6667, 0.1667, 0.4349], ["C", 0.8333, 0.5, 0.4349], ["C", 0.0, 0.8333, 0.4349], ["C", 0.0, 0.3333, 0.4349], ["Si", 0.1667, 0.6667, 0.3971], ["Si", 0.3333, 0.0, 0.3971], ["Si", 0.1667, 0.1667, 0.3971], ["Si", 0.3333, 0.5, 0.3971], ["Si", 0.5, 0.8333, 0.3971], ["Si", 0.5, 0.3333, 0.3971], ["Si", 0.6667, 0.6667, 0.3971], ["Si", 0.8333, 0.0, 0.3971], ["Si", 0.6667, 0.1667, 0.3971], ["Si", 0.8333, 0.5, 0.3971], ["Si", 0.0, 0.8333, 0.3971], ["Si", 0.0, 0.3333, 0.3971], ["C", 1.0, 0.5, 0.3847], ["C", 0.1667, 0.8333, 0.3847], ["C", 0.0, 0.0, 0.3847], ["C", 0.1667, 0.3333, 0.3847], ["C", 0.3333, 0.6667, 0.3847], ["C", 0.3333, 0.1667, 0.3847], ["C", 0.5, 0.5, 0.3847], ["C", 0.6667, 0.8333, 0.3847], ["C", 0.5, 1.0, 0.3847], ["C", 0.6667, 0.3333, 0.3847], ["C", 0.8333, 0.6667, 0.3847], ["C", 0.8333, 0.1667, 0.3847], ["Si", 1.0, 0.5, 0.3468], ["Si", 0.1667, 0.8333, 0.3468], ["Si", 0.0, 0.0, 0.3468], ["Si", 0.1667, 0.3333, 0.3468], ["Si", 0.3333, 0.6667, 0.3468], ["Si", 0.3333, 0.1667, 0.3468], ["Si", 0.5, 0.5, 0.3468], ["Si", 0.6667, 0.8333, 0.3468], ["Si", 0.5, 1.0, 0.3468], ["Si", 0.6667, 0.3333, 0.3468], ["Si", 0.8333, 0.6667, 0.3468], ["Si", 0.8333, 0.1667, 0.3468], ["C", 0.1667, 0.6667, 0.3342], ["C", 0.3333, 0.0, 0.3342], ["C", 0.1667, 0.1667, 0.3342], ["C", 0.3333, 0.5, 0.3342], ["C", 0.5, 0.8333, 0.3342], ["C", 0.5, 0.3333, 0.3342], ["C", 0.6667, 0.6667, 0.3342], ["C", 0.8333, 0.0, 0.3342], ["C", 0.6667, 0.1667, 0.3342], ["C", 0.8333, 0.5, 0.3342], ["C", 0.0, 0.8333, 0.3342], ["C", 0.0, 0.3333, 0.3342], ["H", 0.1667, 0.6667, 0.3128], ["H", 0.3333, 0.0, 0.3128], ["H", 0.1667, 0.1667, 0.3128], ["H", 0.3333, 0.5, 0.3128], ["H", 0.5, 0.8333, 0.3128], ["H", 0.5, 0.3333, 0.3128], ["H", 0.6667, 0.6667, 0.3128], ["H", 0.8333, 0.0, 0.3128], ["H", 0.6667, 0.1667, 0.3128], ["H", 0.8333, 0.5, 0.3128], ["H", 0.0, 0.8333, 0.3128], ["H", 0.0, 0.3333, 0.3128], ["Si", 0.9994, 0.4997, 0.9985], ["Si", 0.1671, 0.8338, 0.9994], ["Si", 0.0008, 0.0016, 0.0001], ["Si", 0.1647, 0.3316, 0.9996], ["Si", 0.3376, 0.6678, 0.9982], ["Si", 0.3312, 0.1651, 0.0003], ["Si", 0.4979, 0.4983, 0.0091], ["Si", 0.6658, 0.835, 0.9986], ["Si", 0.5003, 0.0, 0.9973], ["Si", 0.6671, 0.334, 0.9999], ["Si", 0.8334, 0.6655, 0.0003], ["Si", 0.8329, 0.1691, 0.9994], ["C", 0.1678, 0.6664, 0.0111], ["C", 0.3334, 0.9998, 0.0119], ["C", 0.1658, 0.1665, 0.0128], ["C", 0.3309, 0.4987, 0.0129], ["C", 0.5007, 0.8343, 0.0119], ["C", 0.4995, 0.3313, 0.013], ["C", 0.6664, 0.6667, 0.0128], ["C", 0.8339, 0.0013, 0.0116], ["C", 0.6656, 0.167, 0.0122], ["C", 0.8337, 0.5002, 0.0125], ["C", 0.9994, 0.8338, 0.0125], ["C", 0.0009, 0.3349, 0.0122], ["Si", 0.167, 0.6668, 0.0494], ["Si", 0.3332, 0.9993, 0.0497], ["Si", 0.1656, 0.1658, 0.0503], ["Si", 0.3317, 0.4999, 0.0511], ["Si", 0.5, 0.8343, 0.0495], ["Si", 0.5, 0.3318, 0.0513], ["Si", 0.6674, 0.6676, 0.0511], ["Si", 0.8331, 0.0007, 0.0498], ["Si", 0.6666, 0.1664, 0.0498], ["Si", 0.8342, 0.4998, 0.0501], ["Si", 0.0004, 0.8335, 0.0502], ["Si", 0.9998, 0.3334, 0.0499], ["C", 0.1667, 0.5, 0.0629], ["C", 0.3333, 0.8333, 0.0629], ["C", 0.1667, 1.0, 0.0629], ["C", 0.3333, 0.3333, 0.0629], ["C", 0.5, 0.6667, 0.0629], ["C", 0.5, 0.1667, 0.0629], ["C", 0.6667, 0.5, 0.0629], ["C", 0.8333, 0.8333, 0.0629], ["C", 0.6667, 1.0, 0.0629], ["C", 0.8333, 0.3333, 0.0629], ["C", 0.0, 0.6667, 0.0629], ["C", 0.0, 0.1667, 0.0629], ["Si", 0.1667, 0.5, 0.1008], ["Si", 0.3333, 0.8333, 0.1008], ["Si", 0.1667, 1.0, 0.1008], ["Si", 0.3333, 0.3333, 0.1008], ["Si", 0.5, 0.6667, 0.1008], ["Si", 0.5, 0.1667, 0.1008], ["Si", 0.6667, 0.5, 0.1008], ["Si", 0.8333, 0.8333, 0.1008], ["Si", 0.6667, 1.0, 0.1008], ["Si", 0.8333, 0.3333, 0.1008], ["Si", 0.0, 0.6667, 0.1008], ["Si", 0.0, 0.1667, 0.1008], ["C", 0.1667, 0.6667, 0.1134], ["C", 0.3333, 0.0, 0.1134], ["C", 0.1667, 0.1667, 0.1134], ["C", 0.3333, 0.5, 0.1134], ["C", 0.5, 0.8333, 0.1134], ["C", 0.5, 0.3333, 0.1134], ["C", 0.6667, 0.6667, 0.1134], ["C", 0.8333, 0.0, 0.1134], ["C", 0.6667, 0.1667, 0.1134], ["C", 0.8333, 0.5, 0.1134], ["C", 0.0, 0.8333, 0.1134], ["C", 0.0, 0.3333, 0.1134], ["Si", 0.1667, 0.6667, 0.1511], ["Si", 0.3333, 0.0, 0.1511], ["Si", 0.1667, 0.1667, 0.1511], ["Si", 0.3333, 0.5, 0.1511], ["Si", 0.5, 0.8333, 0.1511], ["Si", 0.5, 0.3333, 0.1511], ["Si", 0.6667, 0.6667, 0.1511], ["Si", 0.8333, 0.0, 0.1511], ["Si", 0.6667, 0.1667, 0.1511], ["Si", 0.8333, 0.5, 0.1511], ["Si", 0.0, 0.8333, 0.1511], ["Si", 0.0, 0.3333, 0.1511], ["C", 1.0, 0.5, 0.1636], ["C", 0.1667, 0.8333, 0.1636], ["C", 0.0, 0.0, 0.1636], ["C", 0.1667, 0.3333, 0.1636], ["C", 0.3333, 0.6667, 0.1636], ["C", 0.3333, 0.1667, 0.1636], ["C", 0.5, 0.5, 0.1636], ["C", 0.6667, 0.8333, 0.1636], ["C", 0.5, 1.0, 0.1636], ["C", 0.6667, 0.3333, 0.1636], ["C", 0.8333, 0.6667, 0.1636], ["C", 0.8333, 0.1667, 0.1636], ["Si", 1.0, 0.5, 0.2015], ["Si", 0.1667, 0.8333, 0.2015], ["Si", 0.0, 0.0, 0.2015], ["Si", 0.1667, 0.3333, 0.2015], ["Si", 0.3333, 0.6667, 0.2015], ["Si", 0.3333, 0.1667, 0.2015], ["Si", 0.5, 0.5, 0.2015], ["Si", 0.6667, 0.8333, 0.2015], ["Si", 0.5, 1.0, 0.2015], ["Si", 0.6667, 0.3333, 0.2015], ["Si", 0.8333, 0.6667, 0.2015], ["Si", 0.8333, 0.1667, 0.2015], ["C", 0.1667, 0.6667, 0.2141], ["C", 0.3333, 0.0, 0.2141], ["C", 0.1667, 0.1667, 0.2141], ["C", 0.3333, 0.5, 0.2141], ["C", 0.5, 0.8333, 0.2141], ["C", 0.5, 0.3333, 0.2141], ["C", 0.6667, 0.6667, 0.2141], ["C", 0.8333, 0.0, 0.2141], ["C", 0.6667, 0.1667, 0.2141], ["C", 0.8333, 0.5, 0.2141], ["C", 0.0, 0.8333, 0.2141], ["C", 0.0, 0.3333, 0.2141], ["H", 0.1667, 0.6667, 0.2355], ["H", 0.3333, 0.0, 0.2355], ["H", 0.1667, 0.1667, 0.2355], ["H", 0.3333, 0.5, 0.2355], ["H", 0.5, 0.8333, 0.2355], ["H", 0.5, 0.3333, 0.2355], ["H", 0.6667, 0.6667, 0.2355], ["H", 0.8333, 0.0, 0.2355], ["H", 0.6667, 0.1667, 0.2355], ["H", 0.8333, 0.5, 0.2355], ["H", 0.0, 0.8333, 0.2355], ["H", 0.0, 0.3333, 0.2355], ["O", 0.3334, 0.1799, 0.9679], ["O", 0.4535, 0.8161, 0.907], ["O", 0.9159, 0.4137, 0.8457], ["Ba", 0.9405, 0.2676, 0.7363], ["Ga", 0.6817, 0.5106, 0.5992], ["Ba", 0.5364, 0.8799, 0.6705], ["O", 0.3038, 0.9638, 0.7128], ["O", 0.5092, 0.4732, 0.728], ["Ba", 0.1398, 0.0256, 0.8748], ["Ba", 0.0726, 0.7337, 0.7161], ["Ga", 0.0657, 0.9135, 0.605], ["O", 0.5032, 0.2217, 0.7653], ["O", 0.1085, 0.2084, 0.8498], ["O", 0.7573, 0.2796, 0.9172], ["O", 0.5164, 0.5167, 0.5816], ["O", 0.9097, 0.735, 0.8626], ["O", 0.2424, 0.2066, 0.9163], ["O", 0.333, 0.6482, 0.5824], ["O", 0.304, 0.0542, 0.8234], ["Ba", 0.4934, 0.4867, 0.675], ["Ba", 0.8393, 0.1304, 0.8526], ["O", 0.9461, 0.4198, 0.7866], ["O", 0.1511, 0.0843, 0.6243], ["Ba", 0.72, 0.4962, 0.7537], ["Ba", 0.1065, 0.1372, 0.8007], ["Ba", 0.188, 0.6922, 0.6276], ["O", 0.6819, 0.3445, 0.5815], ["O", 0.3438, 0.649, 0.9666], ["O", 0.8002, 0.3881, 0.7191], ["O", 0.8338, 0.1808, 0.9669], ["O", 0.2682, 0.672, 0.7977], ["Ga", 0.4237, 0.8428, 0.8722], ["Ba", 0.4566, 0.6477, 0.7511], ["Ba", 0.2087, 0.6842, 0.9304], ["Ba", 0.723, 0.9185, 0.6072], ["O", 0.9749, 0.9775, 0.5805], ["O", 0.8355, 0.0036, 0.8088], ["O", 0.6518, 0.9712, 0.7559], ["Ba", 0.4787, 0.16, 0.6237], ["Ga", 0.8414, 0.7759, 0.8935], ["Ba", 0.7192, 0.7372, 0.8267], ["Ga", 0.4567, 0.1346, 0.8473], ["O", 0.0177, 0.0056, 0.966], ["O", 0.1611, 0.8453, 0.5829], ["O", 0.9622, 0.0332, 0.7539], ["Ga", 0.4039, 0.5647, 0.6069], ["O", 0.414, 0.0118, 0.8763], ["Ga", 0.2266, 0.2429, 0.6032], ["Ga", 0.808, 0.3748, 0.8149], ["O", 0.3355, 0.9316, 0.6525], ["O", 0.6708, 0.6182, 0.9042], ["Ba", 0.4696, 0.3529, 0.8059], ["O", 0.8348, 0.6846, 0.6856], ["O", 0.0028, 0.8114, 0.9165], ["O", 0.8506, 0.9499, 0.8891], ["O", 0.7494, 0.5096, 0.8118], ["Ga", 0.3701, 0.674, 0.8283], ["Ga", 0.1441, 0.5021, 0.7772], ["O", 0.9855, 0.4914, 0.9656], ["Ba", 0.5497, 0.5747, 0.9456], ["O", 0.5144, 0.0008, 0.5832], ["O", 0.0824, 0.9706, 0.6813], ["O", 0.3081, 0.3981, 0.6262], ["Ga", 0.7882, 0.9409, 0.7736], ["Ga", 0.1805, 0.1825, 0.9497], ["Ba", 0.0618, 0.6768, 0.8309], ["O", 0.2205, 0.3813, 0.7758], ["O", 0.1655, 0.3461, 0.7016], ["O", 0.4411, 0.5531, 0.8295], ["Ga", 0.9889, 0.8245, 0.9516], ["Ga", 0.2154, 0.5373, 0.7029], ["Ga", 0.8196, 0.3329, 0.9507], ["O", 0.1531, 0.832, 0.9666], ["O", 0.1624, 0.5661, 0.7406], ["O", 0.4675, 0.2977, 0.8621], ["Ba", 0.0075, 0.1872, 0.6617], ["O", 0.1709, 0.3279, 0.9671], ["O", 0.8337, 0.1652, 0.5794], ["O", 0.2634, 0.6651, 0.8599], ["O", 0.1097, 0.5819, 0.6793], ["O", 0.7155, 0.7418, 0.7727], ["O", 0.4917, 0.7121, 0.63], ["O", 0.9874, 0.7715, 0.6302], ["O", 0.8144, 0.2608, 0.6318], ["Ba", 0.5764, 0.1313, 0.7216], ["O", 0.4993, 0.0012, 0.9654], ["O", 0.3368, 0.1885, 0.5813], ["O", 0.9872, 0.487, 0.5824], ["O", 0.8159, 0.9113, 0.6518], ["Ba", 0.7369, 0.4395, 0.8767], ["O", 0.5196, 0.8595, 0.8395], ["Ga", 0.2801, 0.0207, 0.6786], ["Ba", 0.2919, 0.2274, 0.7306], ["Ba", 0.463, 0.1353, 0.9267], ["Ga", 0.9271, 0.8281, 0.6603], ["O", 0.8304, 0.6738, 0.9677], ["Ba", 0.4849, 0.0, 0.7909], ["Ga", 0.8444, 0.3186, 0.5982], ["O", 0.8183, 0.6658, 0.5807], ["O", 0.1526, 0.3215, 0.5802], ["O", 0.6343, 0.2009, 0.8271], ["O", 0.6642, 0.3412, 0.9673], ["O", 0.6419, 0.4544, 0.6323], ["O", 0.6721, 0.8222, 0.9669], ["Ba", 0.3081, 0.4142, 0.8728], ["Ba", 0.7062, 0.9845, 0.9275], ["O", 0.4118, 0.6678, 0.6999], ["Ba", 0.8236, 0.441, 0.6708], ["Ba", 0.8052, 0.8849, 0.7139], ["O", 0.7805, 0.0886, 0.6959], ["O", 0.4199, 0.215, 0.6777]]}, "definitions": "The barrier for holes is the channel's valence edge less the insulator's, and that for electrons is the insulator's conduction edge less the channel's. By our own rule, the glass's valence edge passes over one filled level for every 20 anions, which in oxides usually puts it 0.2 to 0.7 eV under the highest, and with nitrogen can put it further. Its conduction edge passes over up to as many empty levels that are spread over fewer than ten atoms.", "run_times": ["r²SCAN and HSE06 on the channel's crystal (8 atoms): 8 s on 16 vCPUs (Intel Xeon).", "melt, quench and vibrations of the glass with PET-MAD, 6 runs (99 atoms): 1,330 to 1,946 s each on 4 vCPUs (AMD EPYC).", "r²SCAN relaxation of the glass in the DFT code, 6 runs (99 atoms): 360 to 731 s each on 16 vCPUs (Intel Xeon).", "levels of the glass in the DFT code, once with HSE06 and twice with dielectric-dependent PBE0, 6 runs (99 atoms): 467 to 1,939 s each on 16 vCPUs (Intel Xeon).", "melt and quench of the insulator on the channel with PET-MAD, 10 runs (279 atoms): 958 to 2,612 s each on 16 vCPUs (AMD EPYC).", "r²SCAN relaxation of the stack in the DFT code, 10 runs (375 atoms): 363 to 871 s each on 16 vCPUs (Intel Xeon)."]}